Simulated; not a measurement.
{"formula": "Fe2SiO4", "space_group": "Pmc2_1", "property": "relaxed structure and ground state", "method": {"name": "PBEsol", "program": "dft", "in_general": "The crystal is relaxed with density functional theory in a plane-wave PAW code, using PBEsol, a GGA functional, with spin. DFT starts from a learned potential's guess (PET-MAD or PET-OMat) where that lies near the starting structure, and from the starting structure too where the guess goes far. A few collinear magnetic orders are tried wherever a moment survives, and the relaxation keeps the starting symmetry unless such an order lowers it. All this is at 0 K, for perfectly ordered crystals, without zero-point energy, spin–orbit coupling, a Hubbard U or long-range dispersion forces.", "caveats": ["The ground state's runs didn't search the filling of the open d or f shell, so a state of lower energy, perhaps with a gap, may have been missed."]}, "structure": {"cell": {"a": 5.767, "b": 4.983, "c": 10.064}, "sites": [["Fe", "2a", 0, 0.2346, 0], ["Fe", "2b", 0.5, 0.2614, 0.4672], ["Fe", "4c", 0.2212, 0.242, 0.7323], ["Si", "2a", 0, 0.3309, 0.3293], ["Si", "2b", 0.5, 0.1819, 0.1451], ["O", "2a", 0, 0.0079, 0.3344], ["O", "2a", 0, 0.4423, 0.1746], ["O", "2b", 0.5, 0.0406, 0.2939], ["O", "2b", 0.5, 0.4907, 0.6445], ["O", "4c", 0.2248, 0.4766, 0.4009], ["O", "4c", 0.2779, 0.0303, 0.0706]], "relaxed_in": "PBEsol", "starting_structure": "a measured one from the Crystallography Open Database", "before_relaxation": {"space_group": "Pnma", "cell": {"a": 10.471, "b": 6.086, "c": 4.818}, "sites": [["Fe", "4a", 0, 0, 0], ["Fe", "4c", 0.22, 0.25, 0.4853], ["Si", "4c", 0.4025, 0.25, 0.9292], ["O", "4c", 0.0471, 0.25, 0.7076], ["O", "4c", 0.4072, 0.25, 0.2687], ["O", "8d", 0.1637, 0.5383, 0.2884]]}}, "values": {"volume_Å3_per_atom": 10.33, "density_g_per_cm3": 4.68, "formation_energy_eV_per_atom": -1.664, "band_gap_eV": 0.0, "magnetic_order": "antiferromagnetic", "net_spin_moment_μB_per_formula_unit": 0.0, "largest_atomic_spin_moment_μB": 3.37}, "measured": ["Measured at 293 K, in space group Pnma: a = 10.471 Å, b = 6.086 Å and c = 4.818 Å (Smyth, American Mineralogist 60, 1092, 1975; COD 9000469). The relaxed volume is 5.8% smaller. The relaxed crystal is less symmetric than the measured one: its cell's shape differs by strains of up to 5.4%, and its atoms are displaced by up to 0.18 Å."], "notes_on_the_results": {"notes": ["Relaxed Fe₂SiO₄: space group Pmc2_1, 28 atoms in the primitive cell, 10.33 Å³ per atom, 4.68 g/cm³", "The crystal began in space group Pnma with 28 atoms in the primitive cell, and lost some of that symmetry.", "Neighbours: Fe1 and Fe2 have 6 O at 2.03 to 2.20 Å [FeO₆ octahedron, angles 71 to 104°]. Fe3 has 6 O at 2.06 to 2.23 Å and 1 Fe at 2.55 Å [FeO₆ octahedron, angles 73 to 111°]. Si1 and Si2 have 4 O at 1.61 to 1.67 Å [SiO₄ tetrahedron, angles 101 to 117°]. O1, O2, O3, O4, O5 and O6 have 1 Si at 1.61 to 1.67 Å and 3 Fe at 2.03 to 2.23 Å. The shortest Fe–Si distance is 2.67 Å and Si–Si 3.51 Å.", "Formation energy: −1.664 eV per atom, from hcp Fe (space group P6_3/mmc, antiferromagnetic in PBEsol, unlike the real metal; PBEsol puts this form 37 meV per atom lower than bcc Fe), Si (space group Fd-3m) and O₂ molecules.", "Magnetism: antiferromagnetic, with no net moment. Spins are parallel out to 3.22 Å, and opposed in all of the Fe1–Fe3 pairs at 3.57 Å and in all at 3.73 Å. The spins form alternating (010) layers, 2.5 Å apart. The moments within atomic spheres, whose radii are about 0.4 of each atom's shortest bond and so grow with it, are Fe3 ±3.14, Fe1 ±3.34, Fe2 ±3.37, O2 ±0.03, O1 ±0.12, O4 ±0.10 μB.", "This is the lowest state found from 38 collinear starts. On the structure to which parallel spins first relaxed, rougher runs with fewer k-points give the states these energies in meV per Fe, by the share of Fe–Fe pairs that are opposed: this order (none at 2.95 Å, none at 3.02 Å, all at 3.69 Å and all at 3.87 Å), −42; none at 2.95 Å, none at 3.02 Å, half at 3.69 Å and half at 3.87 Å, −30; none at 2.95 Å, 1/4 at 3.02 Å, 3/4 at 3.69 Å and half at 3.87 Å, −4.9; parallel, 0; all at 2.95 Å, half at 3.02 Å, half at 3.69 Å and all at 3.87 Å, +54. With each relaxed and with the full k-points, this state lies 46 meV per Fe below parallel spins. The list leaves out further states, from +8.5 up.", "Parallel spins gain 21 meV per Fe by a distortion that changes the crystal's symmetry, to which an opposed order led, and the comparison allows for that.", "Band gap (PBEsol): none, or under 0.05 eV, as the valence and conduction bands touch or nearly do. The density of states at the Fermi level, averaged over about 0.1 eV, is 0.61 per eV per atom."]}, "run_times": {"this_calculation": ["The learned potential PET-OMat, first guess at the structure, which DFT may not use (28 atoms): 15 s on 4 vCPUs (AMD EPYC).", "PBEsol single point, 8 runs (28 atoms): from 11 s (64 k-points, light settings) to 96 s (64 k-points, spin-polarised, light settings) on 4 vCPUs (AMD EPYC), summing to 8.1 min.", "PBEsol single point, 41 runs (spin-polarised): from 14 s (28 atoms, 64 k-points, light settings) to 4.4 min (28 atoms, 320 k-points) on 16 vCPUs, summing to 33 min.", "PBEsol relaxation, 6 runs (28 atoms, spin-polarised): from 2.6 min (144 k-points, 6 steps) to 12 min (144 k-points, 10 steps) on 16 vCPUs, summing to 32 min.", "PBEsol single point with band energies (28 atoms, 320 k-points, bands at 240 k-points, spin-polarised): 3.4 min on 16 vCPUs (AMD EPYC).", "Together these used 19 vCPU-hours."]}}